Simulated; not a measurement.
{"formula": "Ba2CoCl6", "space_group": "P2_1/c", "property": "band gap and magnetic moments under pressure", "method": {"name": "r²SCAN+U+rVV10 (U = 2.3 eV on Co), from cells of slightly less and more volume with the shape and atoms relaxed, at 0 K", "program": "dft", "known_error": "In our tests of r²SCAN on nine mostly stiff crystals without moments, the gap's dE/d ln V was on average 1.0 eV from the measured one and its dE/dP 7 meV per GPa, though a soft crystal's error per GPa can be many times that, and those tests say nothing of a magnet's slopes."}, "notes": ["The remaining notes are on the crystal's structure and ground state.", "In our tests on five chlorides and bromides, the gap in r²SCAN with a U was up to 1.5 eV too narrow.", "r²SCAN+U+rVV10 can choose the wrong magnetic order, or give one to a crystal that really has none."], "caution": "The crystal's structure or ground state is in some doubt; see the notes after the results.", "values": {"gap_slope_with_pressure_meV_per_GPa": -31.6, "gap_slope_with_log_volume_eV": 1.27, "least_direct_gap_slope_with_log_volume_eV": 1.21, "log_moment_slope_with_log_volume": -0.01, "hydrostatic_bulk_modulus_GPa": 40.1}, "structure": {"cell": {"a": 9.058, "b": 8.08, "c": 15.588, "beta": 125.18}, "sites": [["Ba", "4e", 0.0257, 0.2204, 0.4055], ["Ba", "4e", 0.4332, 0.1061, 0.2961], ["Co", "4e", 0.2996, 0.6425, 0.4317], ["Cl", "4e", 0.0102, 0.0783, 0.2055], ["Cl", "4e", 0.2113, 0.1032, 0.6357], ["Cl", "4e", 0.249, 0.5679, 0.5701], ["Cl", "4e", 0.286, 0.5735, 0.961], ["Cl", "4e", 0.3634, 0.7304, 0.3034], ["Cl", "4e", 0.3695, 0.149, 0.9253]], "relaxed_in": "r²SCAN+U+rVV10 (U = 2.3 eV on Co)", "starting_structure": "a measured one from the Crystallography Open Database"}, "ground_state": {"method": "r²SCAN+U+rVV10", "program": "dft", "energy_above_hull_meV_per_atom": 8, "band_gap_eV": 3.22, "magnetic_order": "antiferromagnetic", "kind_of_order_is_decided_in_this_method": false}, "notes_on_the_results": {"notes": ["With 2% less and more volume (steps of 0.02 in ln V), and the shape and atoms relaxed, in the same magnetic order, the pressure changes by +0.84 and −0.76 GPa, which is a bulk modulus of 40.1 GPa. Each 1% of volume changes a by 0.35%, b by 0.31% and c by 0.34%, and the angles too.", "The r²SCAN+U+rVV10 gap changes by −26 meV when squeezed and by +24 meV when stretched, so dE/d ln V is 1.27 eV and dE/dP is −31.6 meV per GPa.", "The least direct gap changes by −25 meV when squeezed and by +23 meV when stretched, so its dE/d ln V is 1.21 eV and its dE/dP is −30.1 meV per GPa.", "The integral of the spin density's size, which is 0.34 μB per atom, changes by +0.02% when squeezed and by −0.02% when stretched, so d ln m/d ln V is −0.01.", "The remaining notes are on the crystal's structure and ground state.", "The magnetic order is undecided, since the lowest states are too close to rank with confidence."]}, "run_times": {"this_property": ["r²SCAN+U+rVV10 relaxation in a fixed cell, 7 runs (36 atoms, 48 k-points, spin-polarised): from 95 s (1 step) to 6.7 min (4 steps) on 16 vCPUs (Intel Xeon), summing to 34 min.", "r²SCAN+U+rVV10 single point with band energies, 3 runs (36 atoms, 48 k-points, bands at 47 k-points, spin-polarised): 2.1 to 3.6 min each on 16 vCPUs (Intel Xeon), summing to 8.1 min.", "Together these used 11 vCPU-hours."]}}